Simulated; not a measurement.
{"formula": "Ta2NbW8", "space_group": "C2/m", "property": "relaxed structure and formation energy", "method": {"name": "r²SCAN", "program": "dft", "known_error": "On alloys and other crystals with few anions or none in our tests, it missed measured formation enthalpies by 0.05 eV per atom and volumes by 1.5% on average. Its competing phases and elements may have used any of our builds. Put on one zero, their energies agreed within 0.13 meV per atom in nine of ten, but about one magnetic run in fifty ended in another state."}, "notes": ["A learned potential took the relaxation's first steps, and DFT finished it. No distortion of lower symmetry was looked for, except any that an order of spins or orbitals brings, so the crystal may be unstable against one.", "The values with spin–orbit coupling rest on a further run, with no atom moved. All the others leave it out.", "The hull is built from a list of measured and predicted phases of these elements, in the same method. Most of those were relaxed by a learned potential and then loosely by DFT, which in a few left the potential's cell as it was.", "In our tests the cohesive energies of 22 transition metals missed by 0.4 eV per atom on average, and a compound carries its elements' errors in proportion.", "The states at the Fermi level are averaged over about 0.1 eV.", "A label such as W1 counts that element's sites, in the structure's order.", "The formation energy is relative to bcc Ta, bcc Nb and bcc W.", "Our list of phases has no other structure of this formula, so none was compared."], "values": {"formation_energy_eV_per_atom": -0.072, "energy_above_hull_meV_per_atom": 18, "cohesive_energy_eV_per_atom": 7.9, "band_gap_eV": 0.0, "states_at_fermi_level_per_eV_per_atom": 0.37, "unenhanced_sommerfeld_coefficient_mJ_per_K2_per_mol_of_atoms": 0.88, "density_g_per_cm3": 17.76, "volume_Å3_per_atom": 16.37, "magnetic_order": "none", "formation_energy_with_spin_orbit_eV_per_atom": -0.068, "band_gap_with_spin_orbit_eV": 0.0, "states_at_fermi_level_with_spin_orbit_per_eV_per_atom": 0.39, "dimensions_of_bonding": 3, "is_polar": false, "nearest_neighbours_Å": {"W–W": 2.75, "Nb–W": 2.76, "Ta–W": 2.77}, "neighbours": {"Ta": "10 W (6 at 2.77 to 2.79 and 4 at 3.16 to 3.24 Å) and 4 Ta (2 at 2.82 and 2 at 3.19 Å)", "Nb": "12 W (8 at 2.76 to 2.80 and 4 at 3.18 to 3.19 Å) and 2 Nb at 3.19 Å", "W1": "10 W (6 at 2.75 to 2.78 and 4 at 3.16 to 3.23 Å), 3 Ta (2 at 2.79 and 1 at 3.24 Å) and 1 Nb at 3.19 Å", "W2": "10 W (6 at 2.75 to 2.78 and 4 at 3.19 to 3.23 Å), 3 Ta (2 at 2.77 and 1 at 3.16 Å) and 1 Nb at 3.18 Å", "W3": "9 W (4 at 2.75 to 2.78 and 5 at 3.19 to 3.23 Å), 2 Nb at 2.76 Å and 3 Ta (2 at 2.77 and 1 at 3.23 Å)", "W4": "11 W (6 at 2.75 to 2.77 and 5 at 3.16 to 3.22 Å), 2 Nb at 2.80 Å and 1 Ta at 3.17 Å"}, "lowest_mixture_of_other_formulas": [{"formula": "TaW2", "space_group": "I4/mmm", "share_of_atoms": 0.455, "formation_energy_eV_per_atom": -0.119, "structure_is_from": "OQMD"}, {"formula": "NbW3", "space_group": "Fm-3m", "share_of_atoms": 0.364, "formation_energy_eV_per_atom": -0.062, "structure_is_by_analogy": true}, {"formula": "TaW5", "space_group": "Cmmm", "share_of_atoms": 0.182, "formation_energy_eV_per_atom": -0.076, "structure_is_from": "Alexandria"}], "energy_above_that_mixture_meV_per_atom": 18}, "structure": {"cell": {"a": 16.307, "b": 3.193, "c": 7.172, "beta": 105.35}, "sites": [["Ta", "4i", 0.2731, 0, 0.3596], ["Nb", "2a", 0, 0, 0], ["W", "4i", 0.0894, 0, 0.4529], ["W", "4i", 0.1809, 0, 0.912], ["W", "4i", 0.364, 0, 0.8188], ["W", "4i", 0.4543, 0, 0.2762]], "relaxed_in": "r²SCAN", "before_relaxation": {"source": "a calculated one from the Alexandria database", "space_group": "C2/m", "cell": {"a": 16.369, "b": 3.215, "c": 7.206, "beta": 105.33}, "sites": [["Ta", "4i", 0.2731, 0, 0.3597], ["Nb", "2a", 0, 0, 0], ["W", "4i", 0.0896, 0, 0.4529], ["W", "4i", 0.1808, 0, 0.9118], ["W", "4i", 0.364, 0, 0.8187], ["W", "4i", 0.4542, 0, 0.2762]]}}, "notes_on_the_results": {"notes": ["The relaxed crystal is itself among the listed phases, one from Alexandria.", "No lower state came from starting with parallel spins."]}, "run_times": {"relaxation_and_ground_state": ["The learned potential PET-MAD, first guess at the structure, which DFT may not use (11 atoms): 9 s on 4 vCPUs (AMD EPYC).", "r²SCAN single point, 5 runs (11 atoms): from 12 s (60 k-points, spin-polarised) to 45 s (192 k-points, spin-polarised, light settings) on 4 vCPUs, summing to 2.0 min.", "r²SCAN relaxation, 2 runs (11 atoms): 28 s (240 k-points, 5 steps) and 72 s (560 k-points, 4 steps) on 4 vCPUs (Intel Xeon 6975P-C).", "r²SCAN single point with band energies (11 atoms, 288 k-points, bands at 386 k-points): 3 s on one H100 GPU.", "r²SCAN single point with density of states (11 atoms, 108 k-points, 864-point k-mesh for the density of states): 12 s on 4 vCPUs (AMD EPYC).", "r²SCAN+SOC single point with density of states (11 atoms, 108 k-points, 864-point k-mesh for the density of states): 36 s on 16 vCPUs (Intel Xeon).", "Together these used 26 vCPU-minutes and 3 s of an H100."]}}